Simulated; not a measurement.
{"what": "Modifying a surface, as before an etch: added HF, on bare diamond(100), with symmetric dimers (2×1)", "coverage": "1 HF molecule in the cell, which is 1.0 per nm², or 1/16 for each (1×1) cell of the unreconstructed face", "series": "The coverage changes, through 1, 4, 8, 12 and 16 in the cell.", "method": "Plane-wave PAW DFT in our DFT code, with a smooth cutoff centred on 570 eV, a Γ-centred 3×3 mesh, a dipole correction, and Gaussian smearing of 0.02 eV, extrapolated to zero. Slabs and gases were relaxed in r²SCAN+rVV10. RPBE, rev-vdW-DF2 and HSE06 are single points on the r²SCAN+rVV10 structures and lattice, and of those only rev-vdW-DF2 has dispersion. The cell keeps the untreated lattice, so a modified layer can be strained. Energies have no zero-point, thermal or spin–orbit terms, and none is a barrier. Each slab's energy had a search for lower electronic states, spin-polarised ones included (a lighter one in HSE06). Each gas is the lowest of a few shapes, in each functional's own lowest spin, which needn't be the measured ground state.", "starting_surface": "C₁₂₈H₁₆, over 101.2 Å². The slab was cut from the bulk crystal, with 8 atomic layers and a back of H-ended dimers. The lowest 3 layers and their H are held. In r²SCAN+rVV10 this slab is slightly lower with weak magnetic moments, which may be an artefact of the functional.", "search": "Basin hopping with short anneals, on the learned potentials PET-MAD-XS and PET-MAD-S (1.6), which have no spin, tried 3,914 structures, with the added atoms on the surface, in its bonds and beneath it. The lowest structures with other added elements were also tried here, first on a learned potential. The surface's own atoms could move, but none was added or lost. A structure didn't count if a molecule had come off (but for a hydride that hydrogen bonds hold), if two like added atoms had bonded, if one lay among the held atoms, or if it stood over 6 Å above the starting top. DFT calculated 1 of them and relaxed 1, with PET-MAD-S choosing the optimiser's steps. The lowest in this cell needn't be the real surface's form, nor one that it can reach.", "known_errors": "This kind's check against measurements passed for structures, and missed for energies and levels. In r²SCAN+rVV10, 25 bond lengths of adatoms on metals, Si and Ge were off by a mean 1.3% (0.03 Å), and the commonest site was right in all 30 layers, though for I on Ni(100) the lowest structure was a rebuilt one, and not the measured overlayer. It overbound H, O, Cl and I on metals by a mean 12% of the bond to the free atom (0.41 eV in 14 cases, against a mark of 8%), and by 28% in the four with a halogen. On those 14, rev-vdW-DF2 erred by 12% and RPBE by 5%. They take the lowest calculated coverage, which can be below the measured one. In r²SCAN+rVV10, eight changes of a work function, ionisation energy or electron affinity were off by a mean 38% (0.51 eV, against a mark of 25%), and 11 of 12 measured signs were right. The largest error was 87% (2.6 eV), for O on diamond, where the search found a rebuilt layer that the real surface needn't have. No binding energy was checked on a semiconductor. Against nine measured enthalpies of reactions among main-group gases, the bare electronic energies were off by a mean 2% (0.16 eV) in r²SCAN+rVV10, 8% in RPBE, 5% in rev-vdW-DF2 and 2% in HSE06. Against four of tungsten's fluorides, which also lack spin–orbit coupling, r²SCAN+rVV10 overbound by a mean 7% (0.9 eV). Removal energies haven't been checked against measurements, and aren't etch rates. They can jump by several eV between coverages, with how well the hole heals. Of about 1,600 whose remaining atoms another calculation also reached, a fifth were over 10% lower with the rest in its lowest known form. RPBE's removal energies can be far below the others'. In one test each on Si, TiN and HfO₂, relaxing the slabs in RPBE at its own volume raised them by 1, 5 and 19% (up to 0.65 eV), which closed under a fifth of that difference. A second search, twice as hard and from another seed, ended over 0.05 eV a cell above or below the first in 3 of 78 plain overlayers, and in 33 of 76 rebuilt layers. Those 33 differed by a median 3% of the mean reaction energy (0.04 eV), and four by over 10%. On the same structures and one k-point, VASP differed from our DFT code by a mean 0.7% in both 173 reaction energies (0.01 eV) and 100 removal energies (0.03 eV).", "lowest_structure_in_r²SCAN+rVV10": "The added atoms lie on the surface, and break none of its back bonds. Still whole: 0 of the 1 HF.", "reaction_energies_eV (negative is downhill)": [{"reaction": "HF(g) → HF(surface, split or whole)", "mean_from_the_starting_surface": {"r²SCAN+rVV10": -3.28, "RPBE": -2.71, "rev-vdW-DF2": -3.06, "HSE06": -3.19}, "methods_on_its_sign": "they agree"}], "taking_off_an_atom": {"about": "The energy to take one atom of the surface into the gas, alone or with ligands from within 5 Å. PET-MAD-S ranked up to 12 unlike atoms that have enough within that reach, mostly with only their own and the nearest others, and DFT relaxed what the easiest of those left behind. That had no further search, so each value is an upper bound on its reaction's energy in this cell. A lone atom was taken from a modified site. Bonds and moves are net changes, since a like atom can drop into the hole. Only these products were tried.", "from_this_surface": [{"leaves_as": "CF(g)", "its_unpaired_electrons_in_r²SCAN+rVV10": 1, "energy_eV": {"r²SCAN+rVV10": 8.3, "RPBE": 7.74, "rev-vdW-DF2": 8.59, "HSE06": 8.63}, "methods_on_the_sign": "they agree", "bonds_cut": {"C–C": 3}, "its_ligands": "It had 1 of its 1 ligand already.", "atoms_tried": 7, "largest_move_of_the_rest_Å": 0.4, "doubts": ["Some of these results are doubtful; see the notes after them."], "notes_on_the_results": {"doubts": ["In r²SCAN+rVV10 the program warned of: unconfirmed state.", "In RPBE the program warned of: unconfirmed state.", "In rev-vdW-DF2 the program warned of: unconfirmed state."]}}], "from_the_starting_surface": [{"leaves_as": "C(g)", "its_unpaired_electrons_in_r²SCAN+rVV10": 2, "energy_eV": {"r²SCAN+rVV10": 9.87, "RPBE": 9.75, "rev-vdW-DF2": 10.45, "HSE06": 10.34}, "methods_on_the_sign": "they agree", "bonds_cut": {"C–C": 3}, "atoms_tried": 3, "largest_move_of_the_rest_Å": 0.55, "doubts": ["Some of these results are doubtful; see the notes after them."], "notes_on_the_results": {"doubts": ["In r²SCAN+rVV10 the program warned of: unconfirmed state.", "In RPBE the program warned of: unconfirmed state.", "In rev-vdW-DF2 the program warned of: unconfirmed state."]}}]}, "the_modified_layer": {"about": "All in r²SCAN+rVV10, as means over each group. For the surface's own atoms, two numbers are the values before and after the modification. Bonds are judged by distance. A back bond joins two of the starting surface's atoms, other than H and terminal groups, and counts as broken once it's 25% longer or another atom has gone into it. ICOHP (more negative for a stronger covalent bond, and not a bond energy) and the bond order ICOBI come from our DFT code's own, still provisional projection, and compare only between bonds of the same elements. Bader's charges are left out where their basins are in doubt. Löwdin's depend on the projection, and show only trends.", "added_atoms": [{"atoms": "1 F, bonded to 1 C", "height_over_those_Å": 1.25, "Bader_charge_e": -0.68, "Löwdin_charge_e": -0.27, "F–C": {"length_Å": 1.374, "ICOHP_eV": -12.04, "ICOBI": 0.88}}, {"atoms": "1 H, bonded to 1 C", "height_over_those_Å": 1.02, "Bader_charge_e": 0.05, "Löwdin_charge_e": 0.22, "H–C": {"length_Å": 1.09, "ICOHP_eV": -8.3, "ICOBI": 0.9}}], "lowest_and_highest_added_atom_over_the_starting_top_Å": [1.15, 1.33], "mean_distance_to_the_nearest_like_added_atom_Å": {"H": 10.06, "F": 10.06}, "the_surface's_atoms": [{"atoms": "1 C, bonded to 1 F of the added atoms", "rise_Å": 0.1, "Bader_charge_e": [-0.04, 0.61], "change_of_Löwdin_charge_e": 0.34, "size_of_the_Hirshfeld_moment_μB": [0.26, 0.01], "back_bonds_an_atom": {"before": 3.0, "kept": 3.0}, "kept_back_bonds": {"to": "C", "length_Å": [1.47, 1.554], "ICOHP_eV": [-12.84, -10.42], "ICOBI": [1.186, 0.938]}}, {"atoms": "1 C, bonded to 1 H of the added atoms", "rise_Å": 0.12, "Bader_charge_e": [-0.04, 0.03], "change_of_Löwdin_charge_e": -0.15, "size_of_the_Hirshfeld_moment_μB": [0.26, 0.01], "back_bonds_an_atom": {"before": 3.0, "kept": 3.0}, "kept_back_bonds": {"to": "C", "length_Å": [1.469, 1.556], "ICOHP_eV": [-12.84, -10.27], "ICOBI": [1.184, 0.95]}}], "broken_back_bonds_in_the_cell": 0, "the_cell's_net_and_summed_absolute_moments_μB": {"before": [0.0, 4.2], "after": [0.0, 3.6]}}, "levels_eV": {"about": "The edges are the highest filled and lowest empty levels on the mesh, from the vacuum over the top face. The whole slab's are often states of its untreated back, so the upper half's take only levels with a third or more of their weight above about the starting slab's middle, and can jump by 1 eV or more as a level crosses that share. They are a thin slab's, which may be surface states, and aren't the bulk's ionisation energy or electron affinity.", "edges": {"r²SCAN+rVV10": {"before": {"whole_slab": [-5.97, -4.09], "upper_half": [-5.97, -4.09]}, "after": {"whole_slab": [-5.96, -4.05], "upper_half": [-5.96, -4.05]}}, "HSE06": {"before": {"whole_slab": [-6.35, -3.8], "upper_half": [-6.35, -3.8]}, "after": {"whole_slab": [-6.35, -3.75], "upper_half": [-6.35, -3.75]}}}, "rise_of_the_vacuum_level_over_the_held_atoms'_potential": {"r²SCAN+rVV10": -0.05, "RPBE": -0.07, "rev-vdW-DF2": -0.07, "HSE06": -0.04}}, "other_structures": {"others_that_r²SCAN+rVV10_relaxed_to_within_0.01_to_0.2_eV_a_cell": 0}, "structure": {"about": "Relaxed in r²SCAN+rVV10, in Cartesian Å, and without its 64 deepest atoms.", "cell": [[10.062, 0.0, 0.0], [0.0, 10.062, 0.0], [0.0, 0.0, 27.0]], "added": ["F 2.52 1.16 10.36", "H 2.52 3.73 10.17"], "others": ["C 2.52 3.35 9.15", "C 2.52 1.74 9.12", "C 7.55 3.24 9.03", "C 7.55 8.27 9.03", "C 5.03 8.27 9.03", "C 0.00 8.27 9.03", "C 2.52 8.26 9.02", "C 7.55 1.84 9.02", "C 5.02 3.23 9.02", "C 0.01 3.23 9.02", "C 7.55 6.87 9.01", "C 5.03 6.87 9.01", "C 0.00 6.87 9.01", "C 2.52 6.87 9.01", "C 5.02 1.85 9.00", "C 0.01 1.85 9.00", "C 6.29 8.74 8.35", "C 6.29 3.71 8.35", "C 8.81 3.71 8.35", "C 8.80 8.74 8.35", "C 3.77 8.74 8.35", "C 1.26 8.74 8.35", "C 1.27 3.71 8.34", "C 3.76 3.71 8.34", "C 6.29 1.37 8.33", "C 8.81 1.37 8.33", "C 6.29 6.41 8.33", "C 8.80 6.41 8.33", "C 3.77 6.40 8.32", "C 1.26 6.40 8.32", "C 3.76 1.38 8.31", "C 1.27 1.38 8.31", "C 6.29 0.01 7.54", "C 8.81 0.01 7.54", "C 6.29 5.04 7.54", "C 8.80 5.04 7.54", "C 1.26 5.04 7.53", "C 3.77 5.04 7.53", "C 3.77 0.01 7.53", "C 1.26 0.01 7.53", "C 1.28 2.57 7.30", "C 3.75 2.57 7.30", "C 6.29 2.57 7.28", "C 8.81 2.57 7.28", "C 6.29 7.60 7.28", "C 8.80 7.60 7.28", "C 3.77 7.60 7.28", "C 1.26 7.60 7.28", "C 7.55 0.01 6.60", "C 7.55 5.04 6.60", "C 5.03 5.04 6.60", "C 0.00 5.04 6.60", "C 5.03 0.01 6.60", "C 0.00 0.01 6.60", "C 2.52 5.05 6.59", "C 2.52 0.01 6.59", "C 5.02 2.56 6.45", "C 0.01 2.56 6.45", "C 7.55 7.59 6.44", "C 7.55 2.56 6.44", "C 5.03 7.59 6.44", "C 0.00 7.59 6.44", "C 2.52 7.59 6.44", "C 2.52 2.56 6.44", "C 5.03 1.26 5.68", "C 0.00 1.26 5.68", "C 7.55 6.29 5.68", "C 7.55 1.26 5.68", "C 5.03 6.29 5.68", "C 0.00 6.29 5.68", "C 2.52 6.29 5.68", "C 2.52 1.26 5.68", "C 5.03 3.82 5.57", "C 0.00 3.82 5.57", "C 7.55 8.85 5.57", "C 7.55 3.82 5.57", "C 5.03 8.85 5.56", "C 0.00 8.85 5.56", "C 2.52 3.82 5.56", "C 2.52 8.85 5.56"]}, "run_times": ["r²SCAN+rVV10 relaxation of the starting surface in our DFT code, with other functionals' single points (144 atoms): 2,129 s on 16 vCPUs (AMD EPYC).", "r²SCAN+rVV10 relaxations of a gas in our DFT code, with other functionals' single points, 3 runs (1 to 2 atoms): 117 to 1,851 s each on 8 vCPUs (AMD EPYC).", "relaxations with the treatment undone, on the learned potential PET-MAD-S (1.6): 45 s on 16 vCPUs (AMD EPYC 9755).", "r²SCAN+rVV10 relaxations of the surfaces that products leave behind, in our DFT code, with other functionals' single points, 2 runs (143 to 144 atoms): 2,890 to 19,826 s each on 16 vCPUs (AMD EPYC, Intel Xeon).", "HSE06 single points in our DFT code, from r²SCAN+rVV10's states (143 atoms): 88 s on one H200.", "basin hopping on the learned potentials PET-MAD-XS and PET-MAD-S (1.6), 2 runs (146 atoms): 1,477 to 1,838 s each on 16 vCPUs (AMD EPYC, Intel Xeon).", "r²SCAN+rVV10 relaxations of a coverage's candidates in our DFT code, with other functionals' single points (146 atoms): 1,589 s on 16 vCPUs (AMD EPYC).", "relaxations with a learned potential, and not DFT (146 atoms): 1 s on one shared H100.", "HSE06 single points in our DFT code, from r²SCAN+rVV10's states (146 atoms): 117 s on one H100.", "a look for atoms to remove, on the learned potential PET-MAD-S (1.6): 116 s on 16 vCPUs (AMD EPYC 9755)."]}